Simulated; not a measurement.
{"formula": "ZnAlON", "space_group": "Pca2_1", "property": "piezoelectric response", "method": {"name": "r²SCAN, from the Berry phases and stresses of strained cells, the Born charges and the vibrations at Γ, at 0 K", "program": "dft", "known_error": "In our tests of r²SCAN on three crystals like wurtzite, d₃₃ was 2 to 20% from the measured one, and a soft crystal's coefficients, or those whose electrons' and atoms' parts largely cancel, can be much further off."}, "notes": ["The coefficients are the independent ones of one domain, in Voigt's notation, with x along a and y in the plane of a and b. e is for a held strain, and d for a free crystal.", "The remaining notes are on the crystal's structure and ground state.", "The gap in r²SCAN is typically 20 to 30% too narrow, by our tests."], "values": {"largest_longitudinal_e_C_per_m2": 1.06, "largest_longitudinal_d_pC_per_N": 5.2, "largest_shear_d_pC_per_N": 7.7, "size_of_hydrostatic_d_pC_per_N": 0.5, "largest_longitudinal_g_mV_m_per_N": 53.2, "largest_thickness_coupling_k2_percent": 3.9, "largest_shear_thickness_coupling_k2_percent": 6.5, "largest_clamped_film_e31f_C_per_m2": 1.07, "largest_harvesting_figure_GPa": 12.4, "e_C_per_m2": {"e15": -0.39, "e24": -0.39, "e31": -0.66, "e32": -0.72, "e33": 1.06}, "d_pC_per_N": {"d15": -4.9, "d24": -5.7, "d31": -2.7, "d32": -3.1, "d33": 5.2}, "elastic_constants_GPa": {"C11": 307, "C12": 128, "C13": 103, "C22": 304, "C23": 104, "C33": 315, "C44": 68.0, "C55": 78.0, "C66": 72.6}}, "structure": {"cell": {"a": 5.477, "b": 6.311, "c": 5.097}, "sites": [["Zn", "4a", 0.0759, 0.1397, 0], ["Al", "4a", 0.0864, 0.6173, 0.0008], ["O", "4a", 0.0664, 0.1388, 0.4019], ["N", "4a", 0.0964, 0.6099, 0.3679]], "relaxed_in": "r²SCAN", "starting_structure": "a calculated one from the Open Quantum Materials Database"}, "ground_state": {"method": "r²SCAN", "program": "dft", "energy_above_hull_meV_per_atom": 9, "magnetic_order": "none"}, "notes_on_the_results": {"notes": ["The longitudinal e is largest in size along c, at +1.06 C/m². Of that, −0.60 comes from the electrons with the atoms held, and +1.66 from the atoms' shifts.", "A plate's most nearly longitudinal thickness vibration has a coupling k² of up to 3.9%, with the plate's normal along c. Along it, the static permittivity with the cell held is 10.0, and the stiffness against stretching is 315 GPa. A shear thickness vibration's k² is up to 6.5%, with the normal along (x, y, z) = (0.00, 0.56, 0.83). Its motion is along (x, y, z) = (0.00, 0.88, −0.47), with an e of 0.74 C/m² in size and a stiffness at zero field of 96.5 GPa. The static permittivity along that normal is 9.3.", "In a film that its substrate holds in the plane, the transverse coefficient e₃₁,f, which is the charge on its faces for a stretch in the plane, is up to 1.07 C/m² in size, with the film's normal along c. With that normal, e₃₁,f is −1.07 C/m² for a stretch along (x, y, z) = (0.00, 1.00, 0.00), against −1.01 for one across that. Of the −1.07, +0.48 comes from the electrons with the atoms held, and −1.55 from the atoms' shifts. The harvesting figure e₃₁,f²/ε is up to 12.4 GPa, with the normal along c, where the film's relative permittivity is 10.5.", "In size, the largest longitudinal d is 5.2 pC/N, along c. The largest voltage coefficient g of a plate with electrodes on its faces, which is d over the free crystal's permittivity, both along its normal, is 53.2 mV m/N, along c. The largest shear coefficient of any cut is 7.7 pC/N in size, with the field along (x, y, z) = (0.00, 0.52, 0.86), and the shear in a plane that contains the field. The hydrostatic coefficient, which is the polarisation that an equal pressure on all sides gives, is 0.5 pC/N in size. For a field along the polar axis, in whichever sense gives the larger result, the least of the three principal strain coefficients is −3.1 pC/N.", "The remaining notes are on the crystal's structure and ground state.", "The crystal lies 9 meV per atom above another structure of this formula, one from OQMD in space group Pmc2_1."]}, "run_times": {"this_property": ["r²SCAN DFPT Γ-point phonons, permittivity and Born charges with their ground state (16 atoms, 96 k-points, further k-points of its own for the field's response): 36 s on 16 vCPUs (AMD EPYC).", "r²SCAN single point with Berry-phase polarisation, 7 runs (16 atoms, 100 k-points): 28 to 65 s each on 4 vCPUs (AMD EPYC), summing to 4.5 min.", "Together these used 27 vCPU-minutes."]}}